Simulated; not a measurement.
{"formula": "GdAuZn2", "space_group": "Cmcm", "property": "Bader charges", "method": {"name": "r²SCAN, with Bader's analysis of the density", "program": "our DFT code", "known_error": "In our tests on over 100 crystals, our DFT code's and VASP's mean charges of an element differed by 0.01 e in the median, and by about 0.3 e at most, in perchlorates, where our DFT code's match a calculation with all the electrons."}, "notes": ["A Bader charge is not an oxidation state: in a salt it's usually smaller, and in an alloy it also counts how the atoms share the space.", "Our own script averages the atoms' charges, and gives any maximum of the density on a bond between two like atoms of a non-metal or metalloid to those atoms.", "Electrons between the atoms, as in an electride, count as an atom's unless the density has a maximum there.", "The values leave out spin–orbit coupling.", "The remaining notes are on the crystal's structure and ground state.", "r²SCAN can choose the wrong magnetic order in a metal."], "structure": {"cell": {"a": 4.509, "b": 10.041, "c": 6.731}, "sites": [["Gd", "4c", 0, 0.0894, 0.25], ["Au", "4c", 0, 0.794, 0.25], ["Zn", "8f", 0, 0.378, 0.0602]], "relaxed_in": "r²SCAN", "starting_structure": "a calculated one from the Alexandria database"}, "values": {"mean_charges_e": {"Gd": 1.55, "Au": -1.33, "Zn": -0.11}, "mean_basin_volumes_Å3": {"Gd": 18.0, "Au": 25.2, "Zn": 16.5}}, "ground_state": {"method": "r²SCAN", "program": "our DFT code", "energy_above_hull_meV_per_atom": 9, "magnetic_order": "ferromagnetic"}, "run_times": {"this_property": ["Our DFT code, r²SCAN single point with Bader charges (8 atoms, 768 k-points, spin-polarised): 54 s on 16 vCPUs (Intel Xeon)."]}}